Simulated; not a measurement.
{"formula": "SrAs2S4", "space_group": "Cc", "property": "effective masses", "method": {"name": "r²SCAN+rVV10 without spin–orbit coupling or phonons, as the bare bands' conductivity masses, averaged over each edge's carriers at 300 K", "program": "The DFT code and BoltzTraP2 26.3.1", "known_error": "In our tests against HSE06 with spin–orbit coupling, r²SCAN's mean masses were 8% off for the electrons of 12 semiconductors and 13% off for the holes of nine, which were mostly too light."}, "notes": ["A carrier's mass is the harmonic mean over directions.", "The distance to the next band is the least at one k-point, among the states within 0.1 eV of the edge.", "Coordinates of k are in the reciprocal axes of the conventional cell.", "The remaining notes are on the crystal's structure and ground state.", "The gap in r²SCAN+rVV10 is typically 20 to 30% too narrow, by our tests."], "structure": {"cell": {"a": 11.285, "b": 9.164, "c": 8.833, "beta": 128.68}, "sites": [["Sr", "4a", 0, 0.1229, 0], ["As", "4a", 0.0157, 0.4831, 0.2324], ["As", "4a", 0.2811, 0.2436, 0.8323], ["S", "4a", 0.1671, 0.4025, 0.1726], ["S", "4a", 0.2795, 0.0064, 0.9167], ["S", "4a", 0.4317, 0.3527, 0.1172], ["S", "4a", 0.472, 0.2421, 0.7958]], "relaxed_in": "r²SCAN+rVV10", "starting_structure": "a calculated one from the Alexandria database"}, "values": {"electron_mass_mₑ": 1.3, "electron_masses_by_direction_mₑ": {"at 16° from the normal to the ab plane": 0.96, "at 16° from a": 1.1, "along b": 3.0}, "electron_density_of_states_mass_mₑ": 3.1, "effective_density_of_conduction_states_at_300_K_per_cm3": 1.4e+20, "conduction_bottom_at": "near k = (0.55, 0.12, −0.22)", "distance_to_the_next_conduction_band_eV": 0.22, "hole_mass_mₑ": 1.1, "hole_masses_by_direction_mₑ": {"at 10° from a": 0.5, "at 10° from the normal to the ab plane": 1.4, "along b": 19}, "hole_density_of_states_mass_mₑ": 2.7, "effective_density_of_valence_states_at_300_K_per_cm3": 1.1e+20, "valence_top_at": "near k = (0.49, 0, −0.44)", "distance_to_the_next_valence_band_eV": 0.13}, "ground_state": {"method": "r²SCAN+rVV10", "program": "dft", "energy_above_hull_meV_per_atom": 85, "magnetic_order": "none"}, "notes_on_the_results": {"notes": ["The remaining notes are on the crystal's structure and ground state.", "Another structure of this formula, one from the Materials Project in space group P1, lies 19 meV per atom below the crystal."]}, "run_times": {"this_property": ["r²SCAN+rVV10 single point with band energies, 6 runs (14 atoms, 32 k-points): from 13 s (bands at 48 k-points) to 49 s (bands at 320 k-points) on 16 vCPUs, summing to 3.0 min.", "r²SCAN+rVV10 single point with band energies (14 atoms, 32 k-points, bands at 2 k-points): 14 s on 4 vCPUs (AMD EPYC).", "BoltzTraP2, band interpolation and Boltzmann transport (14 atoms, 5 bands, 808 irreducible k-points): 20 s on 4 vCPUs (AMD EPYC).", "Together these used 51 vCPU-minutes."]}}